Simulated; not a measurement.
{"property": "XPS core-level shifts at a defect", "host": "zinc-blende GaAs", "formula": "GaAs", "space_group": "F-43m", "defect": "Mg on a site of Ga next to Si on a site of As", "symbol": "Mg_Ga–Si_As(0)", "charge": 0, "series": ["Core-level shifts of the host's atoms around a guest on a site of Ga next to Si on a site of As in zinc-blende GaAs"], "method": "Every value is calculated by DFT, and not measured, in the plane-wave PAW program VASP 6.6.1. The cell has 216 sites, on a lattice from r²SCAN in our DFT code, with one mean-value k-point, a cutoff of 410 eV, a finer grid for the density than usual and the PAW files As_GW, Ga_GW, Mg_GW and Si_GW. The Ga that gets a hole has Ga_d_GW instead, whose d shell is in the valence, both with the hole and without, but not in the relaxation or the table of atoms. The start is the lowest state of this charge in an earlier search of many sites, shapes and spins, in r²SCAN and HSE06. Its relaxation is in the meta-GGA r²SCAN, as a closed shell. That state's bonds, charges and core levels are used to choose at most three atoms, within 5.5 Å of the defect. On that structure, r²SCAN, the screened hybrid HSE06 and the GGA PBEsol give each one's binding energy as the difference of two total energies (ΔSCF), without and with a whole core hole. Its electron leaves the cell, the valence electrons relax, and the atoms and the other core electrons are held. The hole has no spin, and there is no spin–orbit coupling. Such an energy holds a constant of the PAW file, so only its shift is given, from a reference in the same supercell. Our own code aligns each cell with the perfect one by its far atoms' core levels, and takes out the potential of a charged defect's images, as Kumagai and Oba's point charges (Phys. Rev. B 89, 195205) in the crystal's calculated static permittivity. Bader charges are from critic2, with the smooth valence density summed in the whole density's basins, so they can differ from all-electron ones. The warm-ups start from neutral atoms' density, which in a charged cell draws a harmless warning from VASP's mixer (BRMIX).", "definitions": "A positive shift is to a higher binding energy. It's that between two peaks of one sample, with one Fermi level, in the limit of few defects. A defect that moves the Fermi level also moves all the peaks together, which isn't counted. A charged defect's own potential is counted, with no screening by free carriers or by a nearby defect of the other sign. The initial-state part is from the Kohn–Sham core level in the ground state, and the screening part is the rest, which is negative where the electrons screen the hole better than at the reference. The final state is the one that an SCF with a closed shell reached, and there are no satellites, widths or intensities. Few atoms lie beside a dilute defect, so a shift doesn't show that its peak could be seen. A small v is a vacancy.", "lab_check": "This method missed its lab check, whose mark was a mean miss of 25%. On 36 shifts of a host's atom with one or two known bonds changed, r²SCAN's mean miss was 0.63 eV, or 56% of the measured shifts' mean size (59% in HSE06 and 52% in PBEsol). Of the 34 that were measured at 0.3 eV or more, it gave 33 the right sign and 1 almost no shift, but it gave the smaller shift of Si–H in silicon the wrong sign. All are lines of O, C, Si, Ge or As, so no metal's line was checked, and none was measured at a lone defect in a bulk crystal. They are of the same bond at a surface, at an interface or in a film, where its strain, screening and charge differ. Our shift was too large in 13 of the 14 where our defect was charged (mostly O–H), and too small in 15 of the 22 where it was neutral. On 6 shifts between two forms of a guest, mostly in heavily doped or implanted samples, r²SCAN's mean miss was 2.55 eV (89%), with every sign right. Most of that miss is from two shifts in SiO₂ between forms of opposite charge, which it made about 2.5 times too large.", "known_error": "In our tests in r²SCAN, a cell about twice as large moved 35 shifts at 16 charged defects by a mean 0.02 eV (1.5% of their mean size) and at most 0.08, and 12 shifts at 6 neutral ones by a mean 0.04 eV (6%) and at most 0.15, at a deep defect in silicon. A cutoff of 600 eV with harder PAW files for the light elements moved 20 shifts by a mean 0.01 eV (0.7%). Like atoms' core levels in the perfect cells differ by up to 0.04 eV, and mostly by under 0.01, so a shift of under 0.1 eV means little. Searching 61 defects again, with three times the random moves, found a lower state at 7 of their 183 stable charges (4%).", "notes": ["With one k-point, atoms that should be alike beside a deep defect in silicon can differ in their places and shifts, and the most shifted of them is the one given. This host's narrow gap probably gives it the same error.", "In our test on one pair of gas molecules, the frozen core of this PAW file for Mg made the Mg 2p shift 13% larger than all-electron ΔSCF's in PySCF.", "In our tests on a few gas molecules, the frozen core of this PAW file for Si made Si 2p shifts about 10% larger than all-electron ΔSCF's in PySCF with bonds to F or Cl, and about 20% with bonds to O."], "lines": [{"line": "Mg 2p", "atom": "Mg1", "which": "the defect's own Mg", "neighbours_in_r²SCAN": "3 As at 2.53 to 2.54 Å and 1 Si at 2.76 Å", "Bader_charge_in_r²SCAN_e": 1.5, "against": "the line of Mg_Ga(-1) in the same crystal", "no_value": {"r²SCAN": "With the core hole, the far atoms feel about half of the usual charge or less, by a rough test of ours. So unless a filled defect level is only polarised, the valence band may have given the defect much of an electron, leaving a hole spread over the cell, whose energy this cell can't give."}}, {"line": "Si 2p", "atom": "Si2", "which": "the defect's own Si", "neighbours_in_r²SCAN": "3 Ga at 2.37 to 2.38 Å and 1 Mg at 2.76 Å", "Bader_charge_in_r²SCAN_e": -0.36, "against": "the line of Si_Ga(+1) in the same crystal", "no_value": {"r²SCAN": "With the core hole, holes spilt into the valence band."}}, {"line": "Ga 2p", "atom": "Ga4", "which": "the Ga whose bonds the defect changes most, or one of several such, which is on or near a site of its own, 2.4 Å from the nearest part of the defect", "neighbours_in_r²SCAN": "1 Si at 2.38 Å and 3 As at 2.45 to 2.51 Å", "Bader_charge_in_r²SCAN_e": 0.49, "against": "the line of Ga in the perfect crystal", "note": "With the hole the lowest empty level lies only 0.17 eV in r²SCAN and 0.14 eV in PBEsol above the highest filled one, at this k-point, and the far atoms feel only part of the charge that they do of a hole in the perfect crystal (74% in HSE06). So some charge may have fallen towards that hole, or another final state may lie close by, and this shift is less sure.", "shift_eV": {"r²SCAN": -0.29, "HSE06": -0.24, "PBEsol": -0.28}, "agreement_between_methods": "The three methods agree on the sign. They span 0.05 eV, or 19% of their mean size.", "parts_in_r²SCAN_eV": {"initial_state": -0.16, "screening": -0.13}, "alignment_and_images_included_in_r²SCAN_eV": -0.03, "reference_sites_in_r²SCAN": [{"neighbours": "4 As at 2.45 Å", "Bader_charge_e": 0.67}]}], "structure_in_r²SCAN": {"shape": "One Mg lies on a 4-fold site of Ga, with 3 As at 2.53 to 2.54 Å and 1 Si at 2.76 Å. One Si lies 0.31 Å from a 4-fold site of As, with 3 Ga at 2.37 to 2.38 Å and 1 Mg at 2.76 Å. Those two atoms are 2.76 Å apart.", "largest_force_eV_per_Å": 0.02, "triplet_above_the_closed_shell_at_this_structure_and_k_point_eV": 0.12, "references": {"Mg_Ga(-1)": "One Mg lies on a 4-fold site of Ga, with 4 As at 2.54 Å.", "Si_Ga(+1)": "One Si lies on a 4-fold site of Ga, with 4 As at 2.39 Å."}, "primitive_cell_Å": ["2.8340 -2.8341 0.0000", "-2.8340 0.0000 -2.8340", "2.8340 2.8341 0.0000"], "supercell_matrix": [[3, 6, 3], [3, 0, 3], [3, 0, -3]], "nearest_image_Å": 17}, "run_times": ["r²SCAN relaxation in VASP, with core levels and a triplet's single point, 3 runs (216 atoms): 1,041 to 1,599 s each on 16 vCPUs (AMD EPYC).", "r²SCAN relaxation of the perfect cell in VASP, with core levels (216 atoms): 655 s on 16 vCPUs (AMD EPYC).", "r²SCAN single point in VASP, and its Bader charges in critic2, 4 runs (216 atoms): 976 to 1,143 s each on 16 vCPUs (AMD EPYC, Intel Xeon).", "r²SCAN single points without a core hole and with each, in VASP, from a semilocal warm-up, 6 runs (216 atoms): 659 to 1,416 s each on 16 vCPUs (AMD EPYC, Intel Xeon).", "HSE06 single point without a core hole, in VASP, from a semilocal warm-up, 3 runs (216 atoms): 1,531 to 2,746 s each on 16 vCPUs (AMD EPYC).", "HSE06 single point with a core hole, in VASP, from a semilocal warm-up, 2 runs (216 atoms): 1,613 to 2,822 s each on 16 vCPUs (Intel Xeon).", "PBEsol single points without a core hole and with each, in VASP, from a semilocal warm-up, 2 runs (216 atoms): 550 to 630 s each on 16 vCPUs (AMD EPYC).", "PBEsol single point without a core hole, in VASP, from a semilocal warm-up (216 atoms): 140 s on 16 vCPUs (Intel Xeon)."]}